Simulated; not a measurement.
{"material": "HfGa₃ on Si(111)", "family": "metallic compounds on silicon and germanium", "design": {"semiconductor": "Si", "face": "(111)", "contact": "HfGa3"}, "name": "HfGa₃ on Si(111)", "semiconductor": "Si", "semiconductor_face": "(111)", "contact": "HfGa3", "contact_structure": "relaxed from COD 1522705", "contact_space_group": "I4/mmm", "spin": "none, so any magnetic order is left out", "terminating_element": null, "segregated_element": null, "method": "Periodic cells of alternating semiconductor and contact, each with two interfaces and its own orientation of the contact, which takes the strain. The learned potential PET-MAD chose each cell's endings and arrangement. Our DFT code then relaxed all but the semiconductor's middle in r²SCAN (PAW, 480 eV). A barrier joins r²SCAN's Fermi level to the bulk's HSE06 band edges through the electrostatic potential in that middle, with spin–orbit coupling in the valence edge. It and the interface energy are means of the cell's two interfaces. The interface energy is against the bulk semiconductor and the strained contact, whose strain energy is the learned potential's, at the chemical potentials given, which are in the middle of any range that is left free, and against the pure element for any added atoms. That with no reservoir has each cell at the potentials that favour it least, of those that the two crystals allow. A relaxation has settled once its forces are under 0.12 eV/Å and the next step promises under 0.03 eV, or once they are under 0.35 eV/Å and two steps have gained under 0.03 eV.", "check_against_measurements": {"summary": "This method failed its comparison with measurements on such contacts. Against published barriers of 12 compound contacts on Si and Ge, half of them sputtered nitrides and most with one reading, it was 0.30 eV off (root mean square). The difference between two contacts was 0.36 eV off, which is worse than the 0.26 eV of predicting none, and had the right sign in only 7 of 18 pairs that differ by 0.2 eV or more. Three of the nitrides, including the worst miss, had an amorphous layer at the interface, which the calculation lacks, but it fails without them too. SiGe and interface energies are unchecked. So these values are this method's, and aren't known to be a real contact's.", "properties": {}}, "notes": ["every interface is clean and at 0 K; the search lets the outer 3 to 4 Å of each crystal mix, which for a reactive metal can take up most or all of the contact, as that may be only 11 Å thick", "the search is short and can miss the lowest arrangement, and the barriers have no image lowering or band bending", "the k-mesh is shifted to leave out the zone's centre, so states at a band's very edge aren't sampled; a negative barrier means that the Fermi level lies in the band, and its size is rough", "VASP supplied the band edges' small steps from the k-mesh to the true extrema, and the spin–orbit shift"], "electron_barrier_eV": 0.56, "hole_barrier_eV": 0.56, "hse06_band_gap_eV": 1.12, "interface_energy_J_per_m2": 1.01, "interface_energy_with_no_reservoir_J_per_m2": 1.07, "values_are": "means over the cells", "cells_without_a_result": 0, "barrier_standard_error_eV": 0.1, "barrier_standard_error_is": "from the 0.14 eV by which such a contact's cells usually scatter", "chemical_potentials_against_the_elements_eV": {"Si": 0.0, "Hf": -0.82, "Ga": -0.28}, "cells": [{"contact_face": "(112)", "contact_strains_percent": [5.8, -5.2], "area_angstrom2": 115.3, "formula": "Ga71Hf25Si144", "electron_barrier_eV": 0.52, "hole_barrier_eV": 0.6, "interface_energy_J_per_m2": 1.03, "k_mesh": [4, 4, 1], "largest_force_eV_per_angstrom": 0.053, "relaxation_settled": true, "thickest_mixed_layer_angstrom": 0.0, "contact_atoms": 96, "contact_atoms_over_3.6_angstrom_from_the_semiconductors": 64, "structure_from_the_learned_potential": {"lattice_angstrom": [[11.539, 0.0, 0.0], [-5.77, 9.993, 0.0], [3.506, -1.944, 39.305]], "species": ["Ga", "Ga", "Ga", "Ga", "Ga", "Ga", "Ga", "Ga", "Hf", "Ga", "Hf", "Ga", "Ga", "Ga", "Hf", "Hf", "Hf", "Ga", "Ga", "Ga", "Ga", "Ga", "Ga", "Ga", "Hf", "Ga", "Ga", "Hf", "Ga", "Ga", "Hf", "Hf", "Si", "Si", "Si", "Si", "Si", "Si", "Si", "Si", "Si", "Si", "Si", "Si", "Si", "Si", "Si", "Si", "Si", "Si", "Si", "Si", "Si", "Si", "Si", "Si", "Si", "Si", "Si", "Si", "Si", "Si", "Si", "Si", "Si", "Si", "Si", "Si", "Si", "Si", "Si", "Si", "Si", "Si", "Si", "Si", "Si", "Si", "Si", "Si", "Si", "Si", "Si", "Si", "Si", "Si", "Si", "Si", "Si", "Si", "Si", "Si", "Si", "Si", "Si", "Si", "Si", "Si", "Si", "Si", "Si", "Si", "Si", "Si", "Si", "Si", "Si", "Si", "Si", "Si", "Si", "Si", "Si", "Si", "Si", "Si", "Si", "Si", "Si", "Si", "Si", "Si", "Si", "Si", "Si", "Si", "Si", "Si", "Si", "Si", "Si", "Si", "Si", "Si", "Si", "Si", "Si", "Si", "Si", "Si", "Si", "Si", "Si", "Si", "Si", "Si", "Si", "Si", "Si", "Si", "Si", "Si", "Si", "Si", "Si", "Si", "Si", "Si", "Si", "Si", "Si", "Si", "Si", "Si", "Si", "Si", "Si", "Si", "Si", "Si", "Si", "Si", "Si", "Si", "Si", "Si", "Hf", "Ga", "Ga", "Hf", "Hf", "Ga", "Ga", "Ga", "Ga", "Ga", "Ga", "Ga", "Ga", "Ga", "Ga", "Hf", "Hf", "Hf", "Ga", "Hf", "Hf", "Ga", "Ga", "Ga", "Ga", "Ga", "Ga", "Ga", "Ga", "Ga", "Ga", "Ga", "Hf", "Hf", "Hf", "Hf", "Ga", "Ga", "Ga", "Ga", "Ga", "Ga", "Ga", "Ga", "Ga", "Ga", "Ga", "Ga", "Hf", "Hf", "Hf", "Hf", "Ga", "Ga", "Ga", "Ga", "Ga", "Ga", "Ga", "Ga", "Ga", "Ga", "Ga", "Ga"], "cartesian_positions_angstrom": [[3.664, 7.556, -16.279], [7.908, 0.194, -16.244], [10.833, 0.136, -16.244], [5.11, 5.143, -16.189], [3.526, 2.627, -16.203], [6.479, 2.688, -16.138], [-0.684, 5.186, -16.074], [0.654, 2.658, -16.085], [2.155, 5.119, -16.216], [8.042, 5.219, -16.018], [5.05, 0.178, -16.15], [0.859, 7.687, -15.988], [2.186, 0.128, -15.99], [-2.091, 7.679, -15.951], [6.506, 7.633, -16.061], [9.338, 2.647, -16.048], [3.773, 9.316, -14.063], [3.884, 4.418, -14.033], [5.175, 2.019, -13.868], [-1.892, 4.493, -13.792], [2.549, 6.774, -13.825], [0.917, 9.53, -13.807], [-0.572, 1.781, -13.812], [-4.937, 9.492, -13.742], [2.281, 2.101, -13.76], [0.919, 4.436, -13.711], [-3.263, 6.874, -13.636], [6.746, 4.391, -13.77], [8.125, 1.818, -13.675], [5.178, 6.821, -13.647], [-0.284, 6.887, -13.514], [-2.052, 9.461, -13.474], [1.878, 5.695, -11.506], [3.886, 2.086, -11.504], [-1.938, 5.561, -11.464], [0.038, 2.169, -11.455], [-0.019, 8.929, -11.427], [-3.894, 8.842, -11.413], [3.854, 8.961, -11.419], [5.738, 5.634, -11.404], [7.739, 2.303, -11.343], [1.958, 3.382, -10.827], [5.739, 3.358, -10.712], [-1.83, 3.354, -10.599], [-0.028, 6.705, -10.59], [7.69, 0.05, -10.592], [3.808, 6.754, -10.589], [7.678, 6.64, -10.562], [-1.972, 9.942, -10.541], [-5.769, 9.99, -10.523], [1.956, 3.326, -8.365], [5.765, 3.346, -8.304], [-1.884, 3.333, -8.239], [7.68, 0.018, -8.238], [-0.002, 6.666, -8.227], [3.837, 6.66, -8.239], [7.7, 6.648, -8.214], [-1.924, 9.971, -8.198], [-5.754, 9.99, -8.195], [0.045, 4.429, -7.481], [3.846, 4.437, -7.481], [7.702, 4.42, -7.471], [5.767, 1.13, -7.469], [1.93, 1.132, -7.467], [1.925, 7.789, -7.46], [9.619, 1.11, -7.456], [5.77, 7.761, -7.451], [-1.926, 7.755, -7.44], [7.693, 4.442, -5.104], [5.77, 7.773, -5.104], [9.616, 1.11, -5.104], [0.0, 4.442, -5.104], [-1.923, 7.773, -5.104], [1.923, 1.11, -5.104], [3.846, 4.442, -5.104], [1.923, 7.773, -5.104], [5.77, 1.11, -5.104], [-1.923, 5.552, -4.318], [-3.846, 8.883, -4.318], [0.0, 2.221, -4.318], [1.923, 5.552, -4.318], [0.0, 8.883, -4.318], [3.846, 2.221, -4.318], [5.77, 5.552, -4.318], [3.846, 8.883, -4.318], [7.693, 2.221, -4.318], [-1.923, 5.552, -1.963], [-3.846, 8.883, -1.963], [0.0, 2.221, -1.963], [1.923, 5.552, -1.963], [0.0, 8.883, -1.963], [3.846, 2.221, -1.963], [5.77, 5.552, -1.963], [3.846, 8.883, -1.963], [7.693, 2.221, -1.963], [0.0, 6.662, -1.178], [-1.923, 9.993, -1.178], [1.923, 3.331, -1.178], [3.846, 6.662, -1.178], [1.923, 9.993, -1.178], [5.77, 3.331, -1.178], [-3.846, 6.662, -1.178], [0.0, 0.0, -1.178], [-1.923, 3.331, -1.178], [0.0, 6.662, 1.178], [-1.923, 9.993, 1.178], [1.923, 3.331, 1.178], [3.846, 6.662, 1.178], [1.923, 9.993, 1.178], [5.77, 3.331, 1.178], [-3.846, 6.662, 1.178], [5.77, 9.993, 1.178], [-1.923, 3.331, 1.178], [1.923, 7.773, 1.963], [5.77, 1.11, 1.963], [3.846, 4.442, 1.963], [5.77, 7.773, 1.963], [9.616, 1.11, 1.963], [7.693, 4.442, 1.963], [-1.923, 7.773, 1.963], [1.923, 1.11, 1.963], [0.0, 4.442, 1.963], [1.923, 7.773, 4.318], [5.77, 1.11, 4.318], [3.846, 4.442, 4.318], [5.77, 7.773, 4.318], [9.616, 1.11, 4.318], [7.693, 4.442, 4.318], [-1.923, 7.773, 4.318], [1.923, 1.11, 4.318], [0.0, 4.442, 4.318], [3.846, 8.883, 5.104], [7.693, 2.221, 5.104], [5.77, 5.552, 5.104], [-3.846, 8.883, 5.104], [0.0, 2.221, 5.104], [-1.923, 5.552, 5.104], [0.0, 8.883, 5.104], [3.846, 2.221, 5.104], [1.923, 5.552, 5.104], [7.685, 2.213, 7.454], [0.0, 2.232, 7.452], [-3.839, 8.873, 7.452], [3.838, 2.212, 7.458], [3.838, 8.872, 7.462], [0.008, 8.868, 7.471], [5.74, 5.559, 7.468], [1.921, 5.567, 7.476], [-1.939, 5.544, 7.483], [-5.771, 9.993, 8.174], [5.766, 3.331, 8.23], [-1.909, 9.982, 8.228], [1.927, 3.347, 8.23], [7.694, 0.003, 8.257], [7.659, 6.653, 8.249], [9.598, 3.309, 8.249], [-0.012, 6.65, 8.294], [3.834, 6.669, 8.318], [0.037, 0.019, 10.49], [3.843, 0.013, 10.576], [1.954, 3.305, 10.579], [5.764, 3.326, 10.598], [7.7, 0.016, 10.631], [7.611, 6.653, 10.616], [9.59, 3.268, 10.618], [-0.019, 6.641, 10.703], [3.821, 6.678, 10.734], [-1.99, 7.751, 11.356], [-0.025, 4.376, 11.369], [1.917, 1.094, 11.42], [5.769, 1.125, 11.466], [9.676, 1.043, 11.463], [5.745, 7.856, 11.465], [3.871, 4.41, 11.492], [1.871, 7.82, 11.503], [7.695, 4.431, 11.474], [5.99, 3.384, 13.517], [0.527, 3.525, 13.638], [-2.385, 8.554, 13.646], [3.337, 8.473, 13.732], [-1.027, 5.971, 13.724], [4.966, 6.098, 13.766], [7.861, 1.14, 13.757], [10.736, 0.967, 13.786], [6.281, 8.691, 13.79], [4.866, 0.746, 13.805], [3.151, 3.709, 13.822], [7.648, 5.838, 13.773], [8.964, 3.578, 13.791], [0.477, 8.404, 13.859], [1.836, 6.029, 13.925], [2.031, 1.095, 14.086], [-3.65, 7.76, 16.032], [-0.792, 2.813, 16.045], [4.856, 2.708, 15.96], [6.502, 0.271, 16.12], [3.572, 5.344, 16.171], [5.009, 7.89, 16.064], [9.415, 0.267, 16.062], [2.112, 7.783, 16.102], [-2.18, 5.312, 16.121], [-0.786, 7.786, 16.127], [6.427, 5.194, 16.092], [0.654, 5.285, 16.152], [7.79, 2.826, 16.097], [0.85, 0.399, 16.374], [3.663, 0.147, 16.254], [2.03, 2.968, 16.277], [0.908, 7.099, 18.496], [3.766, 2.088, 18.469], [5.222, 9.598, 18.506], [8.125, 4.592, 18.438], [3.764, 7.158, 18.484], [6.63, 2.154, 18.42], [-3.392, 9.512, 18.513], [-0.531, 4.615, 18.468], [5.259, 4.533, 18.442], [2.382, 9.556, 18.452], [-1.971, 7.101, 18.466], [0.84, 2.175, 18.53], [6.619, 7.059, 18.387], [9.519, 2.082, 18.4], [-0.431, 9.646, 18.54], [2.429, 4.66, 18.585], [-1.715, 8.898, 20.827], [1.123, 3.926, 20.891], [8.32, 1.392, 20.772], [5.44, 6.373, 20.787], [1.154, 8.874, 20.837], [3.998, 3.891, 20.84], [-0.356, 1.469, 20.842], [-3.188, 6.42, 20.775], [2.578, 6.397, 20.902], [5.422, 1.436, 20.792], [-4.613, 8.853, 20.786], [-1.728, 3.876, 20.835], [4.058, 8.923, 20.857], [6.952, 3.917, 20.804], [2.517, 1.38, 20.833], [-0.269, 6.423, 20.902]]}, "structure_relaxed_in_r2scan": {"lattice_angstrom": [[11.539, 0.0, 0.0], [-5.77, 9.993, 0.0], [3.586, -1.858, 39.362]], "species": ["Ga", "Ga", "Ga", "Ga", "Ga", "Ga", "Ga", "Ga", "Hf", "Ga", "Hf", "Ga", "Ga", "Ga", "Hf", "Hf", "Hf", "Ga", "Ga", "Ga", "Ga", "Ga", "Ga", "Ga", "Hf", "Ga", "Ga", "Hf", "Ga", "Ga", "Hf", "Hf", "Si", "Si", "Si", "Si", "Si", "Si", "Si", "Si", "Si", "Si", "Si", "Si", "Si", "Si", "Si", "Si", "Si", "Si", "Si", "Si", "Si", "Si", "Si", "Si", "Si", "Si", "Si", "Si", "Si", "Si", "Si", "Si", "Si", "Si", "Si", "Si", "Si", "Si", "Si", "Si", "Si", "Si", "Si", "Si", "Si", "Si", "Si", "Si", "Si", "Si", "Si", "Si", "Si", "Si", "Si", "Si", "Si", "Si", "Si", "Si", "Si", "Si", "Si", "Si", "Si", "Si", "Si", "Si", "Si", "Si", "Si", "Si", "Si", "Si", "Si", "Si", "Si", "Si", "Si", "Si", "Si", "Si", "Si", "Si", "Si", "Si", "Si", "Si", "Si", "Si", "Si", "Si", "Si", "Si", "Si", "Si", "Si", "Si", "Si", "Si", "Si", "Si", "Si", "Si", "Si", "Si", "Si", "Si", "Si", "Si", "Si", "Si", "Si", "Si", "Si", "Si", "Si", "Si", "Si", "Si", "Si", "Si", "Si", "Si", "Si", "Si", "Si", "Si", "Si", "Si", "Si", "Si", "Si", "Si", "Si", "Si", "Si", "Si", "Si", "Si", "Si", "Si", "Si", "Si", "Hf", "Ga", "Ga", "Hf", "Hf", "Ga", "Ga", "Ga", "Ga", "Ga", "Ga", "Ga", "Ga", "Ga", "Ga", "Hf", "Hf", "Hf", "Ga", "Hf", "Hf", "Ga", "Ga", "Ga", "Ga", "Ga", "Ga", "Ga", "Ga", "Ga", "Ga", "Ga", "Hf", "Hf", "Hf", "Hf", "Ga", "Ga", "Ga", "Ga", "Ga", "Ga", "Ga", "Ga", "Ga", "Ga", "Ga", "Ga", "Hf", "Hf", "Hf", "Hf", "Ga", "Ga", "Ga", "Ga", "Ga", "Ga", "Ga", "Ga", "Ga", "Ga", "Ga", "Ga"], "cartesian_positions_angstrom": [[3.679, 7.54, -16.302], [7.897, 0.186, -16.28], [10.808, 0.084, -16.275], [5.079, 5.147, -16.223], [3.612, 2.675, -16.173], [6.508, 2.636, -16.186], [-0.7, 5.183, -16.138], [0.711, 2.586, -16.159], [2.143, 5.112, -16.221], [7.926, 5.118, -16.126], [5.023, 0.166, -16.172], [0.871, 7.695, -15.979], [2.191, 0.183, -16.079], [-2.048, 7.625, -16.051], [6.536, 7.622, -16.032], [9.357, 2.602, -16.079], [3.803, 9.322, -14.042], [3.883, 4.408, -14.036], [5.186, 1.984, -13.922], [-1.945, 4.451, -13.9], [2.547, 6.825, -13.895], [0.926, 9.513, -13.865], [-0.571, 1.798, -13.851], [-4.925, 9.511, -13.773], [2.284, 2.116, -13.776], [0.891, 4.422, -13.798], [-3.249, 6.841, -13.797], [6.707, 4.41, -13.749], [8.123, 1.829, -13.662], [5.215, 6.848, -13.653], [-0.293, 6.817, -13.491], [-2.123, 9.387, -13.548], [1.885, 5.682, -11.544], [3.907, 2.106, -11.532], [-1.974, 5.553, -11.517], [0.035, 2.187, -11.459], [-0.023, 8.919, -11.487], [-3.896, 8.841, -11.442], [3.849, 8.976, -11.41], [5.746, 5.628, -11.393], [7.746, 2.31, -11.318], [1.963, 3.398, -10.799], [5.741, 3.356, -10.659], [-1.838, 3.377, -10.587], [-0.024, 6.699, -10.623], [7.674, 0.046, -10.587], [3.806, 6.762, -10.604], [7.686, 6.649, -10.551], [-1.979, 9.956, -10.576], [-5.762, 10.0, -10.54], [1.958, 3.316, -8.351], [5.76, 3.341, -8.273], [-1.887, 3.338, -8.235], [7.665, 0.013, -8.24], [-0.021, 6.662, -8.243], [3.828, 6.663, -8.257], [7.686, 6.654, -8.21], [-1.926, 9.968, -8.222], [-5.76, 9.996, -8.211], [0.041, 4.428, -7.483], [3.84, 4.445, -7.477], [7.7, 4.428, -7.466], [5.757, 1.122, -7.46], [1.928, 1.118, -7.468], [1.912, 7.782, -7.469], [9.611, 1.11, -7.461], [5.756, 7.77, -7.453], [-1.939, 7.758, -7.444], [7.693, 4.442, -5.104], [5.77, 7.773, -5.104], [9.616, 1.11, -5.104], [0.0, 4.442, -5.104], [-1.923, 7.773, -5.104], [1.923, 1.11, -5.104], [3.846, 4.442, -5.104], [1.923, 7.773, -5.104], [5.77, 1.11, -5.104], [-1.923, 5.552, -4.318], [-3.846, 8.883, -4.318], [0.0, 2.221, -4.318], [1.923, 5.552, -4.318], [0.0, 8.883, -4.318], [3.846, 2.221, -4.318], [5.77, 5.552, -4.318], [3.846, 8.883, -4.318], [7.693, 2.221, -4.318], [-1.923, 5.552, -1.963], [-3.846, 8.883, -1.963], [0.0, 2.221, -1.963], [1.923, 5.552, -1.963], [0.0, 8.883, -1.963], [3.846, 2.221, -1.963], [5.77, 5.552, -1.963], [3.846, 8.883, -1.963], [7.693, 2.221, -1.963], [0.0, 6.662, -1.178], [-1.923, 9.993, -1.178], [1.923, 3.331, -1.178], [3.846, 6.662, -1.178], [1.923, 9.993, -1.178], [5.77, 3.331, -1.178], [-3.846, 6.662, -1.178], [0.0, 0.0, -1.178], [-1.923, 3.331, -1.178], [0.0, 6.662, 1.178], [-1.923, 9.993, 1.178], [1.923, 3.331, 1.178], [3.846, 6.662, 1.178], [1.923, 9.993, 1.178], [5.77, 3.331, 1.178], [-3.846, 6.662, 1.178], [5.77, 9.993, 1.178], [-1.923, 3.331, 1.178], [1.923, 7.773, 1.963], [5.77, 1.11, 1.963], [3.846, 4.442, 1.963], [5.77, 7.773, 1.963], [9.616, 1.11, 1.963], [7.693, 4.442, 1.963], [-1.923, 7.773, 1.963], [1.923, 1.11, 1.963], [0.0, 4.442, 1.963], [1.923, 7.773, 4.318], [5.77, 1.11, 4.318], [3.846, 4.442, 4.318], [5.77, 7.773, 4.318], [9.616, 1.11, 4.318], [7.693, 4.442, 4.318], [-1.923, 7.773, 4.318], [1.923, 1.11, 4.318], [0.0, 4.442, 4.318], [3.846, 8.883, 5.104], [7.693, 2.221, 5.104], [5.77, 5.552, 5.104], [-3.846, 8.883, 5.104], [0.0, 2.221, 5.104], [-1.923, 5.552, 5.104], [0.0, 8.883, 5.104], [3.846, 2.221, 5.104], [1.923, 5.552, 5.104], [7.69, 2.206, 7.454], [0.0, 2.228, 7.453], [-3.84, 8.874, 7.452], [3.839, 2.213, 7.463], [3.827, 8.869, 7.463], [0.007, 8.869, 7.468], [5.745, 5.555, 7.464], [1.92, 5.558, 7.472], [-1.939, 5.541, 7.486], [-5.78, 9.987, 8.175], [5.775, 3.329, 8.228], [-1.909, 9.983, 8.234], [1.926, 3.342, 8.244], [7.686, 0.003, 8.273], [7.657, 6.653, 8.248], [9.597, 3.304, 8.253], [-0.008, 6.65, 8.286], [3.836, 6.658, 8.303], [0.031, 0.01, 10.491], [3.838, 0.013, 10.574], [1.942, 3.292, 10.588], [5.773, 3.329, 10.606], [7.692, 0.005, 10.651], [7.636, 6.645, 10.609], [9.598, 3.29, 10.616], [0.012, 6.658, 10.681], [3.83, 6.656, 10.709], [-1.977, 7.748, 11.356], [-0.024, 4.393, 11.382], [1.903, 1.078, 11.41], [5.754, 1.129, 11.482], [9.678, 1.055, 11.444], [5.752, 7.847, 11.449], [3.867, 4.396, 11.503], [1.905, 7.807, 11.539], [7.724, 4.45, 11.508], [6.046, 3.41, 13.502], [0.521, 3.537, 13.658], [-2.407, 8.541, 13.636], [3.345, 8.467, 13.798], [-0.965, 6.004, 13.718], [5.002, 6.068, 13.805], [7.913, 1.225, 13.819], [10.707, 0.967, 13.816], [6.262, 8.664, 13.813], [4.804, 0.796, 13.824], [3.179, 3.624, 13.851], [7.701, 5.886, 13.91], [9.008, 3.636, 13.944], [0.482, 8.454, 13.929], [1.871, 6.023, 14.002], [1.995, 1.069, 14.067], [-3.641, 7.792, 16.056], [-0.768, 2.825, 16.052], [4.834, 2.699, 15.924], [6.515, 0.304, 16.113], [3.599, 5.329, 16.167], [5.024, 7.854, 16.139], [9.391, 0.285, 16.142], [2.129, 7.795, 16.15], [-2.112, 5.366, 16.202], [-0.766, 7.799, 16.198], [6.434, 5.241, 16.18], [0.679, 5.308, 16.237], [7.817, 2.84, 16.191], [0.846, 0.409, 16.366], [3.672, 0.148, 16.294], [2.035, 2.963, 16.322], [0.932, 7.129, 18.549], [3.817, 2.125, 18.462], [5.252, 9.628, 18.522], [8.152, 4.618, 18.482], [3.812, 7.153, 18.516], [6.681, 2.126, 18.481], [-3.395, 9.577, 18.547], [-0.503, 4.629, 18.532], [5.266, 4.601, 18.493], [2.393, 9.619, 18.503], [-1.945, 7.122, 18.515], [0.909, 2.163, 18.579], [6.703, 7.116, 18.455], [9.599, 2.14, 18.448], [-0.435, 9.648, 18.527], [2.44, 4.677, 18.581], [-1.682, 8.942, 20.833], [1.179, 3.97, 20.905], [8.396, 1.453, 20.802], [5.51, 6.429, 20.85], [1.185, 8.931, 20.866], [4.041, 3.959, 20.86], [-0.266, 1.469, 20.857], [-3.118, 6.432, 20.807], [2.636, 6.447, 20.915], [5.506, 1.421, 20.838], [-4.58, 8.952, 20.815], [-1.69, 3.962, 20.858], [4.048, 8.934, 20.847], [6.916, 3.918, 20.789], [2.602, 1.445, 20.877], [-0.222, 6.465, 20.955]]}}, {"contact_face": "(112)", "contact_strains_percent": [5.8, -5.2], "area_angstrom2": 115.3, "formula": "Ga70Hf24Si146", "electron_barrier_eV": 0.59, "hole_barrier_eV": 0.53, "interface_energy_J_per_m2": 1.0, "k_mesh": [4, 4, 1], "largest_force_eV_per_angstrom": 0.063, "relaxation_settled": true, "thickest_mixed_layer_angstrom": 0.6, "contact_atoms": 94, "contact_atoms_over_3.6_angstrom_from_the_semiconductors": 58, "structure_from_the_learned_potential": {"lattice_angstrom": [[11.539, 0.0, 0.0], [-5.77, 9.993, 0.0], [-4.93, 2.333, 39.311]], "species": ["Ga", "Ga", "Ga", "Ga", "Ga", "Ga", "Ga", "Ga", "Ga", "Ga", "Ga", "Ga", "Hf", "Hf", "Hf", "Hf", "Hf", "Si", "Ga", "Ga", "Ga", "Ga", "Ga", "Ga", "Ga", "Ga", "Hf", "Ga", "Hf", "Ga", "Hf", "Ga", "Si", "Si", "Si", "Si", "Si", "Si", "Si", "Si", "Si", "Si", "Si", "Si", "Si", "Si", "Si", "Si", "Si", "Si", "Si", "Si", "Si", "Si", "Si", "Si", "Si", "Si", "Si", "Si", "Si", "Si", "Si", "Si", "Si", "Si", "Si", "Si", "Si", "Si", "Si", "Si", "Si", "Si", "Si", "Si", "Si", "Si", "Si", "Si", "Si", "Si", "Si", "Si", "Si", "Si", "Si", "Si", "Si", "Si", "Si", "Si", "Si", "Si", "Si", "Si", "Si", "Si", "Si", "Si", "Si", "Si", "Si", "Si", "Si", "Si", "Si", "Si", "Si", "Si", "Si", "Si", "Si", "Si", "Si", "Si", "Si", "Si", "Si", "Si", "Si", "Si", "Si", "Si", "Si", "Si", "Si", "Si", "Si", "Si", "Si", "Si", "Si", "Si", "Si", "Si", "Si", "Si", "Si", "Si", "Si", "Si", "Si", "Si", "Si", "Si", "Si", "Si", "Si", "Si", "Si", "Si", "Si", "Si", "Si", "Si", "Si", "Si", "Si", "Si", "Si", "Si", "Si", "Si", "Si", "Si", "Si", "Si", "Si", "Si", "Si", "Si", "Si", "Si", "Si", "Si", "Hf", "Hf", "Ga", "Ga", "Hf", "Ga", "Ga", "Ga", "Ga", "Ga", "Ga", "Ga", "Ga", "Ga", "Si", "Hf", "Hf", "Hf", "Hf", "Hf", "Ga", "Ga", "Ga", "Ga", "Ga", "Ga", "Ga", "Ga", "Ga", "Ga", "Ga", "Ga", "Hf", "Hf", "Hf", "Hf", "Ga", "Ga", "Ga", "Ga", "Ga", "Ga", "Ga", "Ga", "Ga", "Ga", "Ga", "Ga", "Hf", "Hf", "Hf", "Hf", "Ga", "Ga", "Ga", "Ga", "Ga", "Ga", "Ga", "Ga", "Ga", "Ga", "Ga", "Ga"], "cartesian_positions_angstrom": [[1.666, 0.902, -16.264], [0.085, 3.384, -16.315], [10.041, 0.928, -16.275], [7.12, 5.944, -16.2], [4.431, 5.953, -16.159], [5.838, 3.258, -16.269], [7.358, 0.931, -16.14], [4.354, 0.91, -16.133], [-1.225, 5.918, -16.096], [0.092, 8.497, -15.994], [1.511, 5.929, -16.04], [5.853, 8.617, -15.965], [2.95, 8.396, -16.14], [2.958, 3.409, -16.077], [-2.776, 8.351, -16.076], [8.73, 3.448, -16.018], [0.085, 1.922, -14.098], [7.078, 4.58, -14.075], [4.494, 4.634, -13.901], [1.457, 9.557, -13.821], [-1.278, 9.559, -13.813], [1.447, 4.416, -13.836], [-2.777, 6.618, -13.818], [-4.07, 9.57, -13.778], [4.274, 9.564, -13.77], [-1.191, 4.366, -13.79], [5.893, 2.147, -13.745], [2.948, 1.945, -13.661], [5.925, 7.064, -13.722], [8.78, 1.901, -13.654], [0.109, 6.977, -13.621], [3.003, 7.035, -13.591], [0.015, 8.901, -11.516], [1.949, 5.584, -11.524], [-1.856, 5.594, -11.498], [0.033, 2.225, -11.45], [-3.919, 8.881, -11.413], [5.739, 5.588, -11.432], [3.913, 8.874, -11.396], [7.73, 2.193, -11.404], [3.877, 2.179, -11.385], [5.798, 3.346, -10.696], [7.702, 6.654, -10.649], [0.045, 6.683, -10.641], [1.941, 3.35, -10.625], [-1.943, 9.941, -10.621], [-1.875, 3.354, -10.631], [1.954, 9.968, -10.611], [3.854, 6.668, -10.562], [0.007, 0.047, -10.523], [5.784, 3.322, -8.293], [7.702, 6.66, -8.268], [-1.923, 9.975, -8.256], [1.95, 3.348, -8.256], [-1.926, 3.354, -8.261], [0.012, 6.669, -8.254], [1.93, 9.987, -8.249], [3.839, 6.664, -8.212], [5.772, 10.003, -8.197], [5.77, 1.105, -7.476], [0.012, 4.44, -7.473], [7.692, 4.444, -7.47], [1.937, 1.12, -7.462], [-1.92, 7.766, -7.464], [3.869, 4.437, -7.462], [9.614, 1.127, -7.461], [5.78, 7.773, -7.46], [1.923, 7.78, -7.45], [7.693, 4.442, -5.104], [5.77, 7.773, -5.104], [9.616, 1.11, -5.104], [0.0, 4.442, -5.104], [-1.923, 7.773, -5.104], [1.923, 1.11, -5.104], [3.846, 4.442, -5.104], [1.923, 7.773, -5.104], [5.77, 1.11, -5.104], [-1.923, 5.552, -4.318], [-3.846, 8.883, -4.318], [0.0, 2.221, -4.318], [1.923, 5.552, -4.318], [0.0, 8.883, -4.318], [3.846, 2.221, -4.318], [5.77, 5.552, -4.318], [3.846, 8.883, -4.318], [7.693, 2.221, -4.318], [-1.923, 5.552, -1.963], [-3.846, 8.883, -1.963], [0.0, 2.221, -1.963], [1.923, 5.552, -1.963], [0.0, 8.883, -1.963], [3.846, 2.221, -1.963], [5.77, 5.552, -1.963], [3.846, 8.883, -1.963], [7.693, 2.221, -1.963], [0.0, 6.662, -1.178], [-1.923, 9.993, -1.178], [1.923, 3.331, -1.178], [3.846, 6.662, -1.178], [1.923, 9.993, -1.178], [5.77, 3.331, -1.178], [-3.846, 6.662, -1.178], [0.0, 0.0, -1.178], [-1.923, 3.331, -1.178], [0.0, 6.662, 1.178], [-1.923, 9.993, 1.178], [1.923, 3.331, 1.178], [3.846, 6.662, 1.178], [1.923, 9.993, 1.178], [5.77, 3.331, 1.178], [-3.846, 6.662, 1.178], [5.77, 9.993, 1.178], [-1.923, 3.331, 1.178], [1.923, 7.773, 1.963], [5.77, 1.11, 1.963], [3.846, 4.442, 1.963], [5.77, 7.773, 1.963], [9.616, 1.11, 1.963], [7.693, 4.442, 1.963], [-1.923, 7.773, 1.963], [1.923, 1.11, 1.963], [0.0, 4.442, 1.963], [1.923, 7.773, 4.318], [5.77, 1.11, 4.318], [3.846, 4.442, 4.318], [5.77, 7.773, 4.318], [9.616, 1.11, 4.318], [7.693, 4.442, 4.318], [-1.923, 7.773, 4.318], [1.923, 1.11, 4.318], [0.0, 4.442, 4.318], [3.846, 8.883, 5.104], [7.693, 2.221, 5.104], [5.77, 5.552, 5.104], [-3.846, 8.883, 5.104], [0.0, 2.221, 5.104], [-1.923, 5.552, 5.104], [0.0, 8.883, 5.104], [3.846, 2.221, 5.104], [1.923, 5.552, 5.104], [1.923, 5.548, 7.45], [-1.934, 5.551, 7.46], [0.002, 2.206, 7.461], [7.674, 2.209, 7.462], [5.768, 5.559, 7.462], [-0.023, 8.886, 7.464], [-3.844, 8.882, 7.469], [3.836, 8.884, 7.473], [3.841, 2.229, 7.476], [9.609, 3.318, 8.191], [0.007, 6.659, 8.214], [3.837, 6.657, 8.252], [5.765, 3.352, 8.253], [1.914, 3.343, 8.251], [5.774, 9.971, 8.261], [1.896, 9.972, 8.259], [-3.855, 6.666, 8.262], [3.834, 0.013, 8.291], [9.597, 3.271, 10.513], [-0.008, 6.646, 10.564], [1.878, 3.364, 10.613], [5.783, 3.389, 10.615], [5.726, 9.975, 10.632], [3.815, 6.646, 10.64], [1.903, 9.968, 10.63], [-3.849, 6.668, 10.64], [3.821, -0.01, 10.693], [-0.096, 4.441, 11.39], [5.74, 1.16, 11.38], [1.891, 1.144, 11.4], [7.763, 4.442, 11.404], [-1.891, 7.74, 11.419], [9.582, 1.097, 11.45], [5.716, 7.734, 11.5], [1.904, 7.726, 11.516], [3.822, 4.43, 11.515], [3.772, 6.37, 13.61], [-2.043, 6.264, 13.713], [6.69, 1.412, 13.649], [0.861, 1.468, 13.653], [3.738, 1.207, 13.749], [-0.363, 3.815, 13.763], [0.887, 6.519, 13.742], [7.909, 3.789, 13.771], [6.648, 6.703, 13.806], [5.074, 8.993, 13.807], [2.463, 8.961, 13.83], [-0.678, 8.75, 13.892], [5.143, 3.793, 13.818], [2.416, 3.798, 13.835], [-3.23, 8.756, 14.062], [9.558, 1.458, 14.091], [-4.845, 9.907, 16.016], [0.907, 9.929, 16.059], [6.649, 4.995, 16.076], [0.937, 4.97, 16.119], [-1.969, 4.728, 15.966], [3.793, 4.892, 16.008], [2.406, 7.452, 16.06], [5.11, 7.454, 16.083], [5.285, 2.445, 16.122], [2.292, 2.44, 16.143], [3.806, 0.118, 16.281], [-0.592, 7.405, 16.17], [-3.26, 7.403, 16.19], [3.799, 10.041, 16.352], [-0.374, 2.442, 16.263], [7.957, 2.457, 16.248], [-1.953, 8.57, 18.537], [3.798, 8.533, 18.546], [3.794, 3.542, 18.447], [-1.968, 3.507, 18.462], [8.037, 1.032, 18.502], [2.263, 1.05, 18.464], [-3.31, 6.037, 18.472], [2.451, 6.058, 18.464], [5.328, 1.071, 18.472], [-0.428, 1.016, 18.503], [5.152, 6.054, 18.456], [-0.629, 6.042, 18.457], [6.678, 3.714, 18.554], [0.922, 3.725, 18.597], [-4.842, 8.418, 18.334], [0.917, 8.445, 18.379], [6.697, 7.153, 20.762], [0.897, 7.108, 20.765], [0.928, 2.152, 20.851], [6.682, 2.169, 20.831], [-0.43, 9.64, 20.849], [5.339, 9.639, 20.855], [5.163, 4.684, 20.807], [-0.616, 4.621, 20.829], [-3.497, 9.635, 20.846], [2.256, 9.646, 20.831], [2.459, 4.649, 20.846], [8.201, 4.658, 20.802], [3.802, 1.992, 20.719], [9.581, 1.99, 20.768], [3.795, 7.282, 20.986], [-1.966, 7.249, 20.933]]}, "structure_relaxed_in_r2scan": {"lattice_angstrom": [[11.539, 0.0, 0.0], [-5.77, 9.993, 0.0], [-4.845, 2.921, 39.421]], "species": ["Ga", "Ga", "Ga", "Ga", "Ga", "Ga", "Ga", "Ga", "Ga", "Ga", "Ga", "Ga", "Hf", "Hf", "Hf", "Hf", "Hf", "Si", "Ga", "Ga", "Ga", "Ga", "Ga", "Ga", "Ga", "Ga", "Hf", "Ga", "Hf", "Ga", "Hf", "Ga", "Si", "Si", "Si", "Si", "Si", "Si", "Si", "Si", "Si", "Si", "Si", "Si", "Si", "Si", "Si", "Si", "Si", "Si", "Si", "Si", "Si", "Si", "Si", "Si", "Si", "Si", "Si", "Si", "Si", "Si", "Si", "Si", "Si", "Si", "Si", "Si", "Si", "Si", "Si", "Si", "Si", "Si", "Si", "Si", "Si", "Si", "Si", "Si", "Si", "Si", "Si", "Si", "Si", "Si", "Si", "Si", "Si", "Si", "Si", "Si", "Si", "Si", "Si", "Si", "Si", "Si", "Si", "Si", "Si", "Si", "Si", "Si", "Si", "Si", "Si", "Si", "Si", "Si", "Si", "Si", "Si", "Si", "Si", "Si", "Si", "Si", "Si", "Si", "Si", "Si", "Si", "Si", "Si", "Si", "Si", "Si", "Si", "Si", "Si", "Si", "Si", "Si", "Si", "Si", "Si", "Si", "Si", "Si", "Si", "Si", "Si", "Si", "Si", "Si", "Si", "Si", "Si", "Si", "Si", "Si", "Si", "Si", "Si", "Si", "Si", "Si", "Si", "Si", "Si", "Si", "Si", "Si", "Si", "Si", "Si", "Si", "Si", "Si", "Si", "Si", "Si", "Si", "Si", "Si", "Hf", "Hf", "Ga", "Ga", "Hf", "Ga", "Ga", "Ga", "Ga", "Ga", "Ga", "Ga", "Ga", "Ga", "Si", "Hf", "Hf", "Hf", "Hf", "Hf", "Ga", "Ga", "Ga", "Ga", "Ga", "Ga", "Ga", "Ga", "Ga", "Ga", "Ga", "Ga", "Hf", "Hf", "Hf", "Hf", "Ga", "Ga", "Ga", "Ga", "Ga", "Ga", "Ga", "Ga", "Ga", "Ga", "Ga", "Ga", "Hf", "Hf", "Hf", "Hf", "Ga", "Ga", "Ga", "Ga", "Ga", "Ga", "Ga", "Ga", "Ga", "Ga", "Ga", "Ga"], "cartesian_positions_angstrom": [[1.624, 0.632, -16.27], [0.037, 3.032, -16.351], [9.991, 0.665, -16.306], [7.156, 5.649, -16.298], [4.382, 5.669, -16.286], [5.789, 3.022, -16.29], [7.251, 0.637, -16.268], [4.362, 0.623, -16.226], [-1.357, 5.65, -16.144], [0.04, 8.148, -16.036], [1.491, 5.646, -16.11], [5.808, 8.357, -16.007], [2.938, 8.103, -16.139], [2.923, 3.112, -16.097], [-2.854, 8.069, -16.102], [8.659, 3.148, -16.041], [0.061, 1.68, -14.044], [7.063, 4.277, -14.152], [4.441, 4.287, -14.04], [1.472, 9.284, -13.927], [-1.379, 9.268, -13.878], [1.394, 4.177, -13.918], [-2.855, 6.406, -13.809], [-4.198, 9.269, -13.789], [4.303, 9.269, -13.769], [-1.227, 4.146, -13.911], [5.892, 1.846, -13.778], [2.95, 1.682, -13.647], [5.856, 6.7, -13.885], [8.73, 1.621, -13.659], [0.065, 6.736, -13.569], [2.981, 6.704, -13.678], [-0.006, 8.874, -11.619], [1.934, 5.528, -11.532], [-1.901, 5.532, -11.514], [0.009, 2.183, -11.428], [-3.9, 8.84, -11.378], [5.76, 5.553, -11.418], [3.89, 8.842, -11.357], [7.681, 2.167, -11.411], [3.861, 2.154, -11.377], [5.772, 3.328, -10.636], [7.696, 6.62, -10.596], [0.015, 6.648, -10.677], [1.916, 3.296, -10.626], [-1.923, 9.92, -10.607], [-1.908, 3.296, -10.646], [1.913, 9.942, -10.618], [3.848, 6.624, -10.565], [0.002, -0.01, -10.52], [5.769, 3.317, -8.26], [7.713, 6.641, -8.237], [-1.924, 9.973, -8.249], [1.936, 3.343, -8.263], [-1.938, 3.339, -8.277], [0.003, 6.657, -8.269], [1.919, 9.971, -8.256], [3.829, 6.646, -8.219], [5.768, 9.981, -8.199], [5.77, 1.096, -7.467], [-0.003, 4.428, -7.48], [7.688, 4.428, -7.455], [1.926, 1.114, -7.464], [-1.92, 7.764, -7.458], [3.852, 4.43, -7.45], [9.607, 1.113, -7.466], [5.773, 7.752, -7.457], [1.918, 7.767, -7.454], [7.693, 4.442, -5.104], [5.77, 7.773, -5.104], [9.616, 1.11, -5.104], [0.0, 4.442, -5.104], [-1.923, 7.773, -5.104], [1.923, 1.11, -5.104], [3.846, 4.442, -5.104], [1.923, 7.773, -5.104], [5.77, 1.11, -5.104], [-1.923, 5.552, -4.318], [-3.846, 8.883, -4.318], [0.0, 2.221, -4.318], [1.923, 5.552, -4.318], [0.0, 8.883, -4.318], [3.846, 2.221, -4.318], [5.77, 5.552, -4.318], [3.846, 8.883, -4.318], [7.693, 2.221, -4.318], [-1.923, 5.552, -1.963], [-3.846, 8.883, -1.963], [0.0, 2.221, -1.963], [1.923, 5.552, -1.963], [0.0, 8.883, -1.963], [3.846, 2.221, -1.963], [5.77, 5.552, -1.963], [3.846, 8.883, -1.963], [7.693, 2.221, -1.963], [0.0, 6.662, -1.178], [-1.923, 9.993, -1.178], [1.923, 3.331, -1.178], [3.846, 6.662, -1.178], [1.923, 9.993, -1.178], [5.77, 3.331, -1.178], [-3.846, 6.662, -1.178], [0.0, 0.0, -1.178], [-1.923, 3.331, -1.178], [0.0, 6.662, 1.178], [-1.923, 9.993, 1.178], [1.923, 3.331, 1.178], [3.846, 6.662, 1.178], [1.923, 9.993, 1.178], [5.77, 3.331, 1.178], [-3.846, 6.662, 1.178], [5.77, 9.993, 1.178], [-1.923, 3.331, 1.178], [1.923, 7.773, 1.963], [5.77, 1.11, 1.963], [3.846, 4.442, 1.963], [5.77, 7.773, 1.963], [9.616, 1.11, 1.963], [7.693, 4.442, 1.963], [-1.923, 7.773, 1.963], [1.923, 1.11, 1.963], [0.0, 4.442, 1.963], [1.923, 7.773, 4.318], [5.77, 1.11, 4.318], [3.846, 4.442, 4.318], [5.77, 7.773, 4.318], [9.616, 1.11, 4.318], [7.693, 4.442, 4.318], [-1.923, 7.773, 4.318], [1.923, 1.11, 4.318], [0.0, 4.442, 4.318], [3.846, 8.883, 5.104], [7.693, 2.221, 5.104], [5.77, 5.552, 5.104], [-3.846, 8.883, 5.104], [0.0, 2.221, 5.104], [-1.923, 5.552, 5.104], [0.0, 8.883, 5.104], [3.846, 2.221, 5.104], [1.923, 5.552, 5.104], [1.927, 5.552, 7.454], [-1.93, 5.562, 7.458], [0.011, 2.21, 7.466], [7.688, 2.212, 7.464], [5.769, 5.55, 7.458], [-0.002, 8.886, 7.452], [-3.843, 8.892, 7.456], [3.846, 8.885, 7.48], [3.844, 2.223, 7.468], [9.619, 3.332, 8.196], [0.014, 6.669, 8.218], [3.846, 6.656, 8.268], [5.766, 3.341, 8.25], [1.928, 3.347, 8.255], [5.779, 9.976, 8.275], [1.911, 9.976, 8.263], [-3.866, 6.678, 8.234], [3.849, 0.001, 8.263], [9.614, 3.328, 10.516], [-0.001, 6.686, 10.566], [1.933, 3.369, 10.616], [5.769, 3.388, 10.608], [5.751, 10.015, 10.644], [3.833, 6.661, 10.677], [1.933, 10.012, 10.627], [-3.85, 6.691, 10.594], [3.844, -0.015, 10.641], [-0.045, 4.467, 11.357], [5.757, 1.16, 11.377], [1.933, 1.148, 11.407], [7.747, 4.47, 11.376], [-1.915, 7.75, 11.42], [9.606, 1.137, 11.428], [5.748, 7.779, 11.516], [1.913, 7.78, 11.532], [3.851, 4.434, 11.615], [3.789, 6.555, 13.57], [-2.005, 6.585, 13.885], [6.674, 1.611, 13.65], [0.893, 1.671, 13.659], [3.733, 1.441, 13.775], [-0.449, 4.014, 13.765], [0.871, 6.59, 13.679], [8.051, 4.011, 13.785], [6.707, 6.837, 13.788], [5.091, 9.136, 13.906], [2.462, 9.11, 13.921], [-0.588, 8.997, 14.044], [5.231, 4.017, 13.879], [2.386, 4.003, 13.921], [-3.216, 9.003, 14.152], [9.562, 1.61, 14.051], [-4.808, 10.136, 16.043], [0.931, 10.171, 16.1], [6.707, 5.21, 16.11], [0.914, 5.178, 16.138], [-1.955, 4.916, 16.001], [3.813, 5.131, 16.034], [2.364, 7.634, 16.11], [5.214, 7.631, 16.139], [5.258, 2.663, 16.225], [2.374, 2.65, 16.262], [3.831, 0.259, 16.287], [-0.533, 7.61, 16.286], [-3.308, 7.63, 16.297], [3.818, 10.238, 16.349], [-0.37, 2.622, 16.31], [8.002, 2.654, 16.274], [-1.938, 8.79, 18.588], [3.834, 8.766, 18.571], [3.829, 3.821, 18.516], [-1.94, 3.772, 18.494], [8.112, 1.288, 18.562], [2.374, 1.292, 18.557], [-3.379, 6.268, 18.565], [2.389, 6.299, 18.495], [5.27, 1.311, 18.553], [-0.452, 1.278, 18.581], [5.261, 6.299, 18.521], [-0.527, 6.269, 18.539], [6.695, 3.869, 18.56], [0.958, 3.87, 18.581], [-4.814, 8.793, 18.483], [0.937, 8.792, 18.484], [6.711, 7.435, 20.853], [0.946, 7.412, 20.835], [0.949, 2.386, 20.906], [6.717, 2.437, 20.931], [-0.465, 9.928, 20.882], [5.285, 9.899, 20.9], [5.23, 4.925, 20.84], [-0.491, 4.892, 20.867], [-3.385, 9.897, 20.926], [2.383, 9.929, 20.857], [2.398, 4.912, 20.861], [8.203, 4.914, 20.86], [3.819, 2.323, 20.832], [9.621, 2.322, 20.857], [3.82, 7.394, 20.932], [-1.93, 7.392, 20.93]]}}], "notes_on_the_results": {"notes": ["the search could add or remove atoms at the chemical potentials given, as if from a reservoir, and the interface energy includes what that gained; had the two crystals been their only source, with pure elements left over, the same cells would give 1.07 J/m², or less if those elements reacted in turn"]}, "run_times": ["structure search with the learned potential PET-MAD, 3 runs (173 to 240 atoms): 976 to 1,233 s each on 16 vCPUs (AMD EPYC).", "r²SCAN relaxation in our DFT code, 2 runs (240 atoms): 761 to 856 s each on 16 vCPUs (AMD EPYC, Intel Xeon).", "r²SCAN single point in our DFT code (240 atoms): 1,447 s on 60 vCPUs (AMD EPYC).", "r²SCAN single point in our DFT code (240 atoms): 293 s on 60 vCPUs (Intel Xeon)."]}